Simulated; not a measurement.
{"series": "A free film of monoclinic (P2₁/c) Hf0.5Zr0.5O2 with (011) faces, 8 layers of cations thick, at its crystal's own lattice, with n × (O replaced by 2 F) on each face of the cell", "what_changes": "the number n", "about": "These values are gathered from the members' own records, and the series may have further members that aren't given here. A pair of members is compared in the methods that have both. The methods disagree on it if two put it in opposite orders, each by more than any stated margin, and it's otherwise too close to tell if one is within that margin. Signs are counted likewise. A percentage is null where the mean size is within the margin. Agreement between methods doesn't show that they're right.", "quantities": [{"quantity": "the mean surface energy of its two faces, against free HF and H2O at 0 K, in J/m²", "methods_and_checks": ["Single points, in VASP unless another code is named, on r²SCAN+rVV10 structures that the learned potential PET-MAD searched, at 0 K with static nuclei. One-shot HSE06 is HSE06's energy and levels on r²SCAN+rVV10's orbitals, without self-consistency. It hasn't been checked against measurements. A search with twice the effort, from another seed, found a lower form, by over 0.02 J/m², in 3 of 34 films with an ending or moved ions that keep their phase. The largest gain was 0.09 J/m², or 8% of their mean surface energy. The records give the forms so found, but a film with no such start may have missed as much."], "members": [{"member": "n = 1", "r²SCAN+rVV10": 0.452, "r²SCAN": 0.242, "PBEsol": 0.249, "LDA": 0.362, "one-shot HSE06": 0.172}, {"member": "n = 2", "r²SCAN+rVV10": -0.346, "r²SCAN": -0.535, "PBEsol": -0.427, "LDA": -0.403, "one-shot HSE06": -0.513}, {"member": "n = 3", "note": "It lies on another cut of the crystal than the one that breaks the fewest bonds, on which it ended higher or left its phase. Its cut leaves part of a rumpled layer on each face, so each of its layers here joins parts of two. Like films may lie on either cut, and a difference between them can be mainly due to that. The bare film that its change counts from lies on another cut of the crystal, so that change includes rearranging the film from one cut to the other. Its cut leaves two unlike faces.", "r²SCAN+rVV10": -1.068, "r²SCAN": -1.225, "PBEsol": -1.012, "LDA": -1.113, "one-shot HSE06": -1.087}], "agreement": {"margin": 0.02, "all methods": {"on_each_member's_sign": {"agree": 3, "disagree": 0}, "on_each_pair's_order": {"agree": 3, "disagree": 0}}, "r²SCAN against r²SCAN+rVV10": {"on_each_member's_sign": {"agree": 3, "disagree": 0}, "on_each_pair's_order": {"agree": 3, "disagree": 0}, "mean_difference": -0.185, "mean_absolute_difference_as_percent_of_the_mean_size": 29.8, "mean_absolute_difference_in_changes_between_members_as_percent_of_their_mean_size": 3.5}, "PBEsol against r²SCAN+rVV10": {"on_each_member's_sign": {"agree": 3, "disagree": 0}, "on_each_pair's_order": {"agree": 3, "disagree": 0}, "mean_difference": -0.076, "mean_absolute_difference_as_percent_of_the_mean_size": 18.2, "mean_absolute_difference_in_changes_between_members_as_percent_of_their_mean_size": 17.0}, "LDA against r²SCAN+rVV10": {"on_each_member's_sign": {"agree": 3, "disagree": 0}, "on_each_pair's_order": {"agree": 3, "disagree": 0}, "mean_difference": -0.064, "mean_absolute_difference_as_percent_of_the_mean_size": 10.3, "mean_absolute_difference_in_changes_between_members_as_percent_of_their_mean_size": 3.0}, "one-shot HSE06 against r²SCAN+rVV10": {"on_each_member's_sign": {"agree": 3, "disagree": 0}, "on_each_pair's_order": {"agree": 3, "disagree": 0}, "mean_difference": -0.155, "mean_absolute_difference_as_percent_of_the_mean_size": 25.0, "mean_absolute_difference_in_changes_between_members_as_percent_of_their_mean_size": 17.2}}}, {"quantity": "the film's energy over the compound's usual crystal, against free HF and H2O at 0 K, in meV per cation", "methods_and_checks": ["Single points, in VASP unless another code is named, on r²SCAN+rVV10 structures that the learned potential PET-MAD searched, at 0 K with static nuclei. One-shot HSE06 is HSE06's energy and levels on r²SCAN+rVV10's orbitals, without self-consistency. It hasn't been checked against measurements. A search with twice the effort, from another seed, found a lower form, by over 0.02 J/m², in 3 of 34 films with an ending or moved ions that keep their phase. The largest gain was 0.09 J/m², or 8% of their mean surface energy. The records give the forms so found, but a film with no such start may have missed as much."], "members": [{"member": "n = 1", "r²SCAN+rVV10": 132.5, "r²SCAN": 70.9, "PBEsol": 73.0, "LDA": 106.0, "one-shot HSE06": 50.5}, {"member": "n = 2", "r²SCAN+rVV10": -101.6, "r²SCAN": -156.8, "PBEsol": -125.4, "LDA": -118.3, "one-shot HSE06": -150.5}, {"member": "n = 3", "note": "It lies on another cut of the crystal than the one that breaks the fewest bonds, on which it ended higher or left its phase. Its cut leaves part of a rumpled layer on each face, so each of its layers here joins parts of two. Like films may lie on either cut, and a difference between them can be mainly due to that. The bare film that its change counts from lies on another cut of the crystal, so that change includes rearranging the film from one cut to the other. Its cut leaves two unlike faces.", "r²SCAN+rVV10": -313.4, "r²SCAN": -359.1, "PBEsol": -296.7, "LDA": -326.3, "one-shot HSE06": -318.8}], "agreement": {"margin": 3.0, "all methods": {"on_each_member's_sign": {"agree": 3, "disagree": 0}, "on_each_pair's_order": {"agree": 3, "disagree": 0}}, "r²SCAN against r²SCAN+rVV10": {"on_each_member's_sign": {"agree": 3, "disagree": 0}, "on_each_pair's_order": {"agree": 3, "disagree": 0}, "mean_difference": -54.2, "mean_absolute_difference_as_percent_of_the_mean_size": 29.7, "mean_absolute_difference_in_changes_between_members_as_percent_of_their_mean_size": 3.6}, "PBEsol against r²SCAN+rVV10": {"on_each_member's_sign": {"agree": 3, "disagree": 0}, "on_each_pair's_order": {"agree": 3, "disagree": 0}, "mean_difference": -22.2, "mean_absolute_difference_as_percent_of_the_mean_size": 18.3, "mean_absolute_difference_in_changes_between_members_as_percent_of_their_mean_size": 17.1}, "LDA against r²SCAN+rVV10": {"on_each_member's_sign": {"agree": 3, "disagree": 0}, "on_each_pair's_order": {"agree": 3, "disagree": 0}, "mean_difference": -18.7, "mean_absolute_difference_as_percent_of_the_mean_size": 10.2, "mean_absolute_difference_in_changes_between_members_as_percent_of_their_mean_size": 3.1}, "one-shot HSE06 against r²SCAN+rVV10": {"on_each_member's_sign": {"agree": 3, "disagree": 0}, "on_each_pair's_order": {"agree": 3, "disagree": 0}, "mean_difference": -45.4, "mean_absolute_difference_as_percent_of_the_mean_size": 24.9, "mean_absolute_difference_in_changes_between_members_as_percent_of_their_mean_size": 17.2}}}, {"quantity": "the film's gap, in eV", "methods_and_checks": ["Single points, in VASP unless another code is named, on r²SCAN+rVV10 structures that the learned potential PET-MAD searched, at 0 K with static nuclei. One-shot HSE06 is HSE06's energy and levels on r²SCAN+rVV10's orbitals, without self-consistency. The crystals' ionisation energies in HSE06, one-shot or self-consistent, against 9 from photoemission on oxides and GaN: 7% off on average (our mark is 10%), and 3 are too large in size; the changes between them are 71% off (mark 50%), and 24 of 27 go the right way. This missed our marks. A search with twice the effort, from another seed, found a lower form, by over 0.02 J/m², in 3 of 34 films with an ending or moved ions that keep their phase. The largest gain was 0.09 J/m², or 8% of their mean surface energy. The records give the forms so found, but a film with no such start may have missed as much. One-shot gaps are wider than self-consistent ones by 10% in TiO2, 32% in CeO2, and within 5% of them in our other compounds that had both."], "members": [{"member": "n = 1", "r²SCAN+rVV10": 4.34, "one-shot HSE06": 5.55}, {"member": "n = 2", "r²SCAN+rVV10": 4.41, "one-shot HSE06": 5.59}, {"member": "n = 3", "note": "It lies on another cut of the crystal than the one that breaks the fewest bonds, on which it ended higher or left its phase. Its cut leaves part of a rumpled layer on each face, so each of its layers here joins parts of two. Like films may lie on either cut, and a difference between them can be mainly due to that. The bare film that its change counts from lies on another cut of the crystal, so that change includes rearranging the film from one cut to the other. Its cut leaves two unlike faces.", "r²SCAN+rVV10": 4.45, "one-shot HSE06": 5.65}], "agreement": {"margin": 0.05, "one-shot HSE06 against r²SCAN+rVV10": {"on_each_member's_sign": {"agree": 3, "disagree": 0}, "on_each_pair's_order": {"agree": 1, "disagree": 0, "too_close_to_tell": 2}, "mean_difference": 1.2, "mean_absolute_difference_as_percent_of_the_mean_size": 27.2, "mean_absolute_difference_in_changes_between_members_as_percent_of_their_mean_size": 27.3}}}, {"quantity": "the crystal's ionisation energy through the film's faces, as their mean, in eV", "methods_and_checks": ["Single points, in VASP unless another code is named, on r²SCAN+rVV10 structures that the learned potential PET-MAD searched, at 0 K with static nuclei. One-shot HSE06 is HSE06's energy and levels on r²SCAN+rVV10's orbitals, without self-consistency. The crystals' ionisation energies in HSE06, one-shot or self-consistent, against 9 from photoemission on oxides and GaN: 7% off on average (our mark is 10%), and 3 are too large in size; the changes between them are 71% off (mark 50%), and 24 of 27 go the right way. This missed our marks. A search with twice the effort, from another seed, found a lower form, by over 0.02 J/m², in 3 of 34 films with an ending or moved ions that keep their phase. The largest gain was 0.09 J/m², or 8% of their mean surface energy. The records give the forms so found, but a film with no such start may have missed as much. One-shot gaps are wider than self-consistent ones by 10% in TiO2, 32% in CeO2, and within 5% of them in our other compounds that had both."], "members": [{"member": "n = 1", "r²SCAN+rVV10": 8.25, "one-shot HSE06": 8.98}, {"member": "n = 2", "r²SCAN+rVV10": 9.65, "one-shot HSE06": 10.38}, {"member": "n = 3", "note": "It lies on another cut of the crystal than the one that breaks the fewest bonds, on which it ended higher or left its phase. Its cut leaves part of a rumpled layer on each face, so each of its layers here joins parts of two. Like films may lie on either cut, and a difference between them can be mainly due to that. The bare film that its change counts from lies on another cut of the crystal, so that change includes rearranging the film from one cut to the other. Its cut leaves two unlike faces.", "r²SCAN+rVV10": 9.04, "one-shot HSE06": 9.77}], "agreement": {"margin": 0.05, "one-shot HSE06 against r²SCAN+rVV10": {"on_each_member's_sign": {"agree": 3, "disagree": 0}, "on_each_pair's_order": {"agree": 3, "disagree": 0}, "mean_difference": 0.73, "mean_absolute_difference_as_percent_of_the_mean_size": 8.1, "mean_absolute_difference_in_changes_between_members_as_percent_of_their_mean_size": 0.0}}}, {"quantity": "the energy of the change from the bare film, against free HF and H2O at 0 K, in eV for each (O replaced by 2 F)", "methods_and_checks": ["Single points, in VASP unless another code is named, on r²SCAN+rVV10 structures that the learned potential PET-MAD searched, at 0 K with static nuclei. One-shot HSE06 is HSE06's energy and levels on r²SCAN+rVV10's orbitals, without self-consistency. It hasn't been checked against measurements. A search with twice the effort, from another seed, found a lower form, by over 0.02 J/m², in 3 of 34 films with an ending or moved ions that keep their phase. The largest gain was 0.09 J/m², or 8% of their mean surface energy. The records give the forms so found, but a film with no such start may have missed as much."], "members": [{"member": "n = 1", "r²SCAN+rVV10": -3.37, "r²SCAN": -3.342, "PBEsol": -3.074, "LDA": -3.274, "one-shot HSE06": -3.225}, {"member": "n = 2", "r²SCAN+rVV10": -2.622, "r²SCAN": -2.582, "PBEsol": -2.33, "LDA": -2.534, "one-shot HSE06": -2.417}, {"member": "n = 3", "note": "It lies on another cut of the crystal than the one that breaks the fewest bonds, on which it ended higher or left its phase. Its cut leaves part of a rumpled layer on each face, so each of its layers here joins parts of two. Like films may lie on either cut, and a difference between them can be mainly due to that. The bare film that its change counts from lies on another cut of the crystal, so that change includes rearranging the film from one cut to the other. Its cut leaves two unlike faces.", "r²SCAN+rVV10": -2.312, "r²SCAN": -2.261, "PBEsol": -2.011, "LDA": -2.244, "one-shot HSE06": -2.06}], "agreement": {"margin": 0.03, "all methods": {"on_each_member's_sign": {"agree": 3, "disagree": 0}, "on_each_pair's_order": {"agree": 3, "disagree": 0}}, "r²SCAN against r²SCAN+rVV10": {"on_each_member's_sign": {"agree": 3, "disagree": 0}, "on_each_pair's_order": {"agree": 3, "disagree": 0}, "mean_difference": 0.0397, "mean_absolute_difference_as_percent_of_the_mean_size": 1.4, "mean_absolute_difference_in_changes_between_members_as_percent_of_their_mean_size": 2.2}, "PBEsol against r²SCAN+rVV10": {"on_each_member's_sign": {"agree": 3, "disagree": 0}, "on_each_pair's_order": {"agree": 3, "disagree": 0}, "mean_difference": 0.296, "mean_absolute_difference_as_percent_of_the_mean_size": 10.7, "mean_absolute_difference_in_changes_between_members_as_percent_of_their_mean_size": 0.9}, "LDA against r²SCAN+rVV10": {"on_each_member's_sign": {"agree": 3, "disagree": 0}, "on_each_pair's_order": {"agree": 3, "disagree": 0}, "mean_difference": 0.084, "mean_absolute_difference_as_percent_of_the_mean_size": 3.0, "mean_absolute_difference_in_changes_between_members_as_percent_of_their_mean_size": 2.6}, "one-shot HSE06 against r²SCAN+rVV10": {"on_each_member's_sign": {"agree": 3, "disagree": 0}, "on_each_pair's_order": {"agree": 3, "disagree": 0}, "mean_difference": 0.201, "mean_absolute_difference_as_percent_of_the_mean_size": 7.2, "mean_absolute_difference_in_changes_between_members_as_percent_of_their_mean_size": 10.1}}}, {"quantity": "the mean surface stress, in N/m", "methods_and_checks": ["Single points, in VASP unless another code is named, on r²SCAN+rVV10 structures that the learned potential PET-MAD searched, at 0 K with static nuclei. One-shot HSE06 is HSE06's energy and levels on r²SCAN+rVV10's orbitals, without self-consistency. It hasn't been checked against measurements. A search with twice the effort, from another seed, found a lower form, by over 0.02 J/m², in 3 of 34 films with an ending or moved ions that keep their phase. The largest gain was 0.09 J/m², or 8% of their mean surface energy. The records give the forms so found, but a film with no such start may have missed as much."], "members": [{"member": "n = 1", "r²SCAN+rVV10": 0.17}, {"member": "n = 2", "r²SCAN+rVV10": -0.4}, {"member": "n = 3", "note": "It lies on another cut of the crystal than the one that breaks the fewest bonds, on which it ended higher or left its phase. Its cut leaves part of a rumpled layer on each face, so each of its layers here joins parts of two. Like films may lie on either cut, and a difference between them can be mainly due to that. The bare film that its change counts from lies on another cut of the crystal, so that change includes rearranging the film from one cut to the other. Its cut leaves two unlike faces.", "r²SCAN+rVV10": 0.95}]}]}